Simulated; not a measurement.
{"property": "core-level binding energies and their shifts (XPS)", "surface": "bare Cu(100)", "species": "W(CO)6 (hexacarbonyltungsten), after a reaction on the surface. It is split into C5O5W (bonded to the surface's Cu) and CO (bonded to the surface's Cu). Within the adsorbate 1 W–C bond opened.", "structure_from": "r²SCAN+rVV10 in our DFT code relaxed it, after a search with a learned potential. That search was for the whole adsorbate and met this product on the way, so other products may lie lower, and the barrier to it wasn't calculated. In that functional it lies at -2.53 eV from the clean slab and the free adsorbate.", "slab": "The slab was cut from the bulk crystal, with 4 atomic layers. The lowest 2 are held at the bulk's places. Here its cell has 64 Cu, W, 6 C and 6 O in all, on 1.01 nm², which makes 0.99 of the added species per nm².", "definition": "A binding energy is the energy that takes one electron out of that atom's core shell, with the other electrons relaxed and the nuclei held, as in the main line of an X-ray photoelectron spectrum (XPS). It counts from the Fermi level. For a shift from a gas, the clean face's work function is added. A shift is this line less the other, so that a positive one is a higher binding energy. Its initial-state part is the change in the depth of the shell's Kohn–Sham level without a hole, and its final-state part is the rest, which is negative where the hole is better screened. Satellites, multiplets and vibrations are left out.", "method": "Plane-wave PAW DFT in VASP 6.6.1, in r²SCAN, RPBE and PBEsol, all on that one structure, with a cutoff of 450 eV, real-space projectors, Gaussian smearing of 0.15 eV, a shifted 4×4 mesh, and the Coulomb kernel cut off across the vacuum. The PAW files are Cu, W_sv_GW, C and O. Each energy is the difference of two self-consistent total energies, with and without the hole (ΔSCF). The hole is spherical and has no spin, and the rest of the core is frozen. The runs have no spin. The electron goes to the Fermi level. Our own classical correction, for a charge and its mirror image with the calculated dipole, takes out the repulsion of the hole's periodic images. Charges are Bader's, from critic2, and count the hole's own. They're only a rough guide to a shift, since a hole makes its atom's basin swell, and the border between two atoms of one element moves easily. So a species' gain of Bader electrons overstates what the hole draws from the slab, most of all where its atom is bonded to the surface. A bond here is a distance within about 0.4 Å of the sum of two covalent radii.", "scale": "The calculation gives only differences, so each functional is made to match one measured line of each element, which no shift depends on: W 4f7/2 at 31.4 eV from the Fermi level in tungsten (as given by the X-Ray Data Booklet); C 1s at 290.84 eV in CH4 gas (as given by Wang and Chong, 2025); O 1s at 539.9 eV in H2O gas (as given by Ozaki et al., 2016); Cu 2p3/2 at 932.7 eV from the Fermi level in copper (as given by the X-Ray Data Booklet).", "known_errors": "Our lab check was on faces of metals, clean and with atoms or small molecules. r²SCAN missed 19 measured shifts of the substrate's own top atoms by 0.07 eV on average, or 20% of their mean size (RPBE by 0.06 eV and PBEsol by 0.06 eV), and by 0.1 at most, and had the right sign in 15 of the 15 of 0.2 eV or more. It missed 34 binding energies by 0.20 eV on average, or 0.05% (RPBE by 0.26 eV and PBEsol by 0.27 eV), and by 0.7 at most. In a change of those from one species or surface to another it missed by 0.29 eV, or 23% of the changes' mean size. That met our own marks. It had no case like this one, with such a species on this sort of substrate, so these values' errors may be larger. A transition metal's own line in a compound is less sure: r²SCAN missed 6 measured shifts of Ti, Cr, Fe and Co between gases by 0.45 eV on average, or 18% (HSE06 by 0.30 eV). The scale of W is set in a metallic crystal, and carries over to other materials less well. On such scales r²SCAN's binding energies of gases were off from measurements by -0.1 to +0.1 eV for Sn, -1.2 to -0.3 eV for Ti, -1.1 to -0.3 eV for Cr, +0.3 to +0.4 eV for Fe and +0.2 to +0.9 eV for Co (at most 0.3%), and no other element was tested. A distance between such a line and another element's has that error too, and shifts between like compounds should be surer. On the molecules by which we chose the PAW files, r²SCAN's shifts differed on average from those of all-electron PySCF, whose whole core relaxes, by 0.07 eV for W (1%; 4 molecules; 0.03 eV in the final-state part alone), 0.05 eV for C (1%; 10 molecules; 0.03 eV in the final-state part alone), 0.03 eV for O (2%; 8 molecules; 0.05 eV in the final-state part alone) and 0.09 eV for Cu (16%; 3 molecules; 0.10 eV in the final-state part alone). In tests on Al, Cu or Ru, a line moved by 0.02 eV on average and 0.07 at most with the holes twice as far apart, at the same coverage (6 holes, in PBEsol); by 0.01 eV on average and 0.02 at most with a finer k-mesh (6 holes, in PBEsol); by 0.04 eV on average and 0.14 at most with a cutoff of 600 eV and exact projectors (6 holes, in r²SCAN). At the top of a tall species the holes' distance moved one by 0.11 eV. No thicker slab of a metal was tested. No shift of a surface species from a free molecule was checked against measurements, and such a one also has the error of the face's vacuum level. The lines are for this coverage, and include the field of the species in the other cells. In three PBEsol tests outside metals, a quarter of the coverage moved a line by 0.14 to 0.37 eV, or 14 to 27% of the species' change to the vacuum level. A line also depends on its structure: bonds 0.02 Å shorter moved one molecule's Hf 4f by 0.22 eV.", "substrate": {"about": "Its own lines are of a hole in a supercell of 64 atoms of the bulk crystal, at the slab's calculated lattice. The scales' crystals have lattices of their own, so even a pure metal's line can differ a little from the one that sets its scale.", "binding_energy_eV": {"Cu 2p3/2": {"r²SCAN": 932.8, "RPBE": 932.81, "PBEsol": 932.81}}, "clean_face's_work_function_eV": {"r²SCAN": 4.59, "RPBE": 4.37, "PBEsol": 4.68}, "work_function_with_the_species_in_r²SCAN_eV": 5.18}, "lines": [{"line": "W 4f7/2", "atom": "W1", "which_is": "W in C5O5W, bonded to 5 C, and to 4 Cu of the surface", "atoms_like_it_with_itself": 1, "bond_lengths_ang": {"C": [2.0, 2.06, 2.06, 2.06, 2.06], "surface Cu": [2.72, 2.72, 2.72, 2.72]}, "height_over_the_clean_face's_outermost_heavy_atom_ang": 2.1, "binding_energy_eV": {"r²SCAN": 31.34, "RPBE": 31.34, "PBEsol": 31.28}, "in_r²SCAN": {"bader_charge_without_and_with_the_hole_e": [1.38, 1.03], "species'_gain_of_bader_electrons_with_the_hole": 0.91, "correction_for_the_hole's_images_already_included_eV": -0.02}}, {"line": "C 1s", "atom": "C2", "which_is": "C in CO, bonded to O, and to 4 Cu of the surface", "atoms_like_it_with_itself": 1, "bond_lengths_ang": {"O": [1.19], "surface Cu": [2.1, 2.1, 2.1, 2.1]}, "height_over_the_clean_face's_outermost_heavy_atom_ang": 1.2, "binding_energy_eV": {"r²SCAN": 285.39, "RPBE": 285.34, "PBEsol": 285.58}, "in_r²SCAN": {"bader_charge_without_and_with_the_hole_e": [0.58, -0.12], "species'_gain_of_bader_electrons_with_the_hole": 1.19, "correction_for_the_hole's_images_already_included_eV": 0.0}}, {"line": "O 1s", "atom": "O3", "which_is": "O in CO, bonded to C", "atoms_like_it_with_itself": 1, "bond_lengths_ang": {"C": [1.19]}, "height_over_the_clean_face's_outermost_heavy_atom_ang": 2.4, "binding_energy_eV": {"r²SCAN": 530.76, "RPBE": 530.77, "PBEsol": 530.87}, "in_r²SCAN": {"bader_charge_without_and_with_the_hole_e": [-1.06, -0.73], "species'_gain_of_bader_electrons_with_the_hole": 1.02, "correction_for_the_hole's_images_already_included_eV": 0.0}}, {"line": "C 1s", "atom": "C4", "which_is": "C in C5O5W, bonded to O and W, and to Cu of the surface", "atoms_like_it_with_itself": 4, "bond_lengths_ang": {"O": [1.16], "W": [2.06], "surface Cu": [2.28]}, "height_over_the_clean_face's_outermost_heavy_atom_ang": 2.4, "binding_energy_eV": {"r²SCAN": 285.98, "RPBE": 285.82, "PBEsol": 286.03}, "in_r²SCAN": {"bader_charge_without_and_with_the_hole_e": [0.76, 0.1], "species'_gain_of_bader_electrons_with_the_hole": 0.92, "correction_for_the_hole's_images_already_included_eV": 0.0}}, {"line": "C 1s", "atom": "C5", "which_is": "C in C5O5W, bonded to O and W", "atoms_like_it_with_itself": 1, "bond_lengths_ang": {"O": [1.14], "W": [2.0]}, "height_over_the_clean_face's_outermost_heavy_atom_ang": 4.1, "doubt": "The hole draws much of an electron from the slab, although it lies over 4 Å above the surface. That state may be weak in a spectrum, whose main line would then lie higher.", "binding_energy_eV": {"r²SCAN": 286.14, "RPBE": 285.94, "PBEsol": 286.14}, "in_r²SCAN": {"bader_charge_without_and_with_the_hole_e": [0.91, 0.23], "species'_gain_of_bader_electrons_with_the_hole": 0.85, "correction_for_the_hole's_images_already_included_eV": -0.01}}, {"line": "O 1s", "atom": "O6", "which_is": "O in C5O5W, bonded to C", "atoms_like_it_with_itself": 5, "bond_lengths_ang": {"C": [1.16]}, "height_over_the_clean_face's_outermost_heavy_atom_ang": 2.7, "binding_energy_eV": {"r²SCAN": 532.11, "RPBE": 532.05, "PBEsol": 532.12}, "in_r²SCAN": {"bader_charge_without_and_with_the_hole_e": [-1.14, -0.74], "species'_gain_of_bader_electrons_with_the_hole": 0.81, "range_of_the_like_atoms'_initial-state_shifts_from_this_one_eV": [0.0, 0.16], "correction_for_the_hole's_images_already_included_eV": -0.01}}, {"line": "Cu 2p3/2", "atom": "Cu7", "which_is": "surface Cu bonded to 8 Cu, and to C and W of the species", "atoms_like_it_with_itself": 4, "bond_lengths_ang": {"Cu": "2.50 to 2.56", "species C": [2.27], "species W": [2.72]}, "height_over_the_clean_face's_outermost_heavy_atom_ang": 0.1, "binding_energy_eV": {"r²SCAN": 932.79, "RPBE": 932.79, "PBEsol": 932.79}, "shifts": [{"from": "the substrate's own line", "eV": {"r²SCAN": -0.01, "RPBE": -0.02, "PBEsol": -0.03}, "initial-state_part_in_r²SCAN_eV": -0.12, "final-state_part_in_r²SCAN_eV": 0.11}], "in_r²SCAN": {"bader_charge_without_and_with_the_hole_e": [0.04, 0.53], "correction_for_the_hole's_images_already_included_eV": 0.0}}, {"line": "Cu 2p3/2", "atom": "Cu8", "which_is": "surface Cu bonded to 8 Cu, and to C of the species", "atoms_like_it_with_itself": 4, "bond_lengths_ang": {"Cu": "2.45 to 2.55", "species C": [2.1]}, "height_over_the_clean_face's_outermost_heavy_atom_ang": 0.0, "binding_energy_eV": {"r²SCAN": 932.9, "RPBE": 932.89, "PBEsol": 932.89}, "shifts": [{"from": "the substrate's own line", "eV": {"r²SCAN": 0.1, "RPBE": 0.08, "PBEsol": 0.08}, "initial-state_part_in_r²SCAN_eV": 0.0, "final-state_part_in_r²SCAN_eV": 0.1}], "in_r²SCAN": {"bader_charge_without_and_with_the_hole_e": [0.12, 0.58], "correction_for_the_hole's_images_already_included_eV": 0.0}}], "agreement_of_the_functionals": {"shifts_whose_sign_they_agree_on": 0, "shifts_whose_sign_they_disagree_on": 0, "other_shifts_within_0.1_eV_of_zero_in_one_or_more": 2, "their_mean_span": "0.02 eV, where the shifts are nearly zero"}, "clean_face's_top_atoms'_binding_energies_in_r²SCAN_eV": ["Cu bonded to 8 Cu, 0.0 Å deep: 932.43", "Cu bonded to 12 Cu, 1.7 Å deep: 932.76"], "structure": {"about": "In Å, with z along the outward normal. The atoms with lines are numbered, and the rest of the species and the slab's nearest atoms follow.", "cell_ang": [[10.07, 0.0, 0.0], [0.0, 10.07, 0.0], [0.0, 0.0, 21.0]], "atoms": ["W1 0.00 0.00 0.00", "C2 0.00 5.03 -0.94", "O3 0.00 5.04 0.24", "C4 -1.46 1.43 0.23", "C5 0.00 0.00 2.00", "O6 2.24 -2.19 0.62", "Cu7 1.28 -1.28 -2.03", "Cu8 1.25 3.81 -2.11", "C -1.42 -1.47 0.23", "O -2.17 -2.25 0.62", "C 1.46 -1.43 0.23", "O 0.00 0.00 3.14", "O -2.23 2.19 0.62", "C 1.42 1.47 0.23", "O 2.17 2.25 0.62", "Cu -1.25 3.81 -2.11", "Cu -1.25 6.26 -2.11", "Cu 1.25 6.26 -2.11", "Cu -1.28 -1.28 -2.03", "Cu -1.28 1.28 -2.03", "Cu 1.28 1.28 -2.03", "Cu 2.49 2.51 -3.84", "Cu 2.49 -2.51 -3.84", "Cu 2.52 5.03 -3.87", "Cu 0.00 2.50 -3.85", "Cu 3.81 -1.26 -2.16", "Cu 3.78 3.78 -2.14", "Cu 0.00 -2.50 -3.85", "Cu 0.00 0.00 -3.82", "Cu 2.50 0.00 -3.85", "Cu 0.00 5.03 -3.96", "Cu 6.27 1.25 -2.16", "Cu 3.80 1.25 -2.16", "Cu 6.27 -1.26 -2.16", "Cu 1.26 3.77 -5.65", "Cu 3.78 -3.78 -2.14", "Cu 6.29 -6.29 -2.14", "Cu 6.29 -3.78 -2.14"]}, "run_times": ["the ground state of a slab in VASP, in PBEsol and then RPBE and then r²SCAN (77 atoms): 2,606 s on 16 vCPUs (Intel Xeon).", "a core hole of a slab in VASP, in PBEsol and then RPBE and then r²SCAN, 8 runs (77 atoms): 1,767 to 3,451 s each on 16 vCPUs (AMD EPYC, Intel Xeon)."]}